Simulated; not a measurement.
{"formula": "ZnSnBiSb", "space_group": "R3m", "property": "orbital make-up of the electronic states", "method": {"name": "r²SCAN+rVV10, with Löwdin's projections of the states", "program": "our DFT code", "known_error": "In our tests on 61 crystals, our DFT code and VASP agreed within 0.05 eV on a centre and 1 point on a share nine times in ten, but another choice of orbitals often changes a share by 10 to 60% of itself, and typically moves a centre by 0.1 eV, or by 0.3 for an early metal's d and 0.7 for a metal's p."}, "notes": ["Our DFT code projects the states on free atoms' orbitals, made orthogonal by Löwdin's method, and our own script averages over energy, so counts and shares are approximate.", "A shell's centre is the mean energy of the middle 80% of its filled states, over all its element's atoms, and its marks are the means around their 10% and 90% points. Its count includes its share of the bonds, so a formally empty shell has one too.", "In our tests against measurement (in arXiv:1505.05245 and arXiv:2007.11150), r²SCAN put the d states of Zn and Cd 1.6 to 3.2 eV too high.", "Energies are from the Fermi level, and states are counted down to −17 eV. A shell may have gaps between its marks, so its centre is a mean and needn't be a level. Weight in a distant band can pull a mark far out, and the centre too.", "Densities of states are of both spins, and are converged to about 5%, except beside narrow peaks and in dips. Those at the Fermi level are averaged over about 0.1 eV, so beside a steep edge they take in its tail.", "The rest of the states lies in shells that aren't named, such as most elements' outer s, or in no orbital, as between the atoms. Most metals' empty p shells aren't projected on, so their neighbours' counts and shares take in part of that weight.", "These states are calculated without spin–orbit coupling, which would split Bi 6p, Sb 5p and Sn 5p."], "values": {"filled_shells": {"Zn 3d": {"electrons_per_atom": 10.0, "centre_eV": -7.4, "lower_mark_eV": -7.6, "upper_mark_eV": -7.2}, "Sn 5s": {"electrons_per_atom": 1.5, "centre_eV": -7.94, "lower_mark_eV": -11.3, "upper_mark_eV": -4.8}, "Sn 5p": {"electrons_per_atom": 2.4, "centre_eV": null, "lower_mark_eV": null, "upper_mark_eV": -1.6}, "Bi 6s": {"electrons_per_atom": 1.8, "centre_eV": -11.07, "lower_mark_eV": -11.8, "upper_mark_eV": -6.2}, "Bi 6p": {"electrons_per_atom": 4.0, "centre_eV": -2.45, "lower_mark_eV": -5.7, "upper_mark_eV": -0.7}, "Sb 5s": {"electrons_per_atom": 1.7, "centre_eV": -9.78, "lower_mark_eV": -11.2, "upper_mark_eV": -4.9}, "Sb 5p": {"electrons_per_atom": 3.5, "centre_eV": -3.22, "lower_mark_eV": -6.9, "upper_mark_eV": -1.4}}, "states_at_the_fermi_level_per_eV_per_atom": 0.15, "mean_states_per_eV_per_atom_in_ranges_from_the_fermi_level": {"−1.5 to 0 eV": 0.34, "−0.3 to 0 eV": 0.15, "0 to 0.3 eV": 0.14, "0 to 1.5 eV": 0.34}, "shares_at_the_fermi_level_percent": {"Bi 6p": 50, "Sb 5p": 19, "Sn 5s": 10, "Sn 5p": 9, "Sb 5s": 3, "Zn 3d": 1, "Bi 6s": 1, "the rest": 6}, "states_at_the_fermi_level_per_eV_per_atom_of_its_element": {"Zn 3d": 0.009, "Sn 5s": 0.062, "Sn 5p": 0.055, "Bi 6s": 0.004, "Bi 6p": 0.3, "Sb 5s": 0.018, "Sb 5p": 0.11}}, "structure": {"cell": {"a": 4.526, "c": 21.973}, "sites": [["Zn", "3a", 0, 0, 0], ["Sn", "3a", 0, 0, 0.4872], ["Bi", "3a", 0, 0, 0.356], ["Sb", "3a", 0, 0, 0.877]], "relaxed_in": "r²SCAN+rVV10", "starting_structure": "a calculated one from the Alexandria database"}, "ground_state": {"method": "r²SCAN+rVV10", "program": "our DFT code", "energy_above_hull_meV_per_atom": 84, "magnetic_order": "none"}, "notes_on_the_results": {"notes": ["Part of Sn 5p lies far down, among the s bands, which pull its lower mark down to −10.0 eV, and can pull its centre too, which comes out at −3.73 eV, so neither is given as a value.", "Within 1.5 eV of the Fermi level the density of states, per eV and atom and averaged over about 0.1 eV, is highest (0.60) at the lower end of that range. Within 1.5 eV of the Fermi level it is lowest (0.13) at +0.05 eV.", "The remaining notes are on the crystal's structure and ground state.", "Spin–orbit coupling takes the ground state's density of states at the Fermi level from 0.15 to 0.18 per eV per atom."]}, "run_times": {"this_property": ["Our DFT code, r²SCAN+rVV10 single point with density of states (4 atoms, 9×9×9 k-mesh, 17×17×17 k-mesh for the density of states): 24 s on 16 vCPUs (AMD EPYC)."]}}